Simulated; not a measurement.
{"formula": "Y2V2Si2C", "space_group": "C2/m", "property": "magnetic ground state among collinear orders", "method": {"name": "r²SCAN", "program": "dft", "known_error": "On metals of V to Ni other than oxides and halides in our tests, it told rightly whether a magnet has a net moment or is an antiferromagnet in 82 of 96, made strong magnets' net moments 14% too large on average, and gave moments to 13 of 22 that have no magnetic order. Its competing phases and elements may have used any of our builds. Put on one zero, their energies agreed within 0.13 meV per atom in nine of ten, but about one magnetic run in fifty ended in another state."}, "notes": ["The moments are spins alone, and a site's is that within a sphere whose radius is about 0.4 of its atom's shortest bond.", "Plain r²SCAN's moments in the antiferromagnetic metals that we tested were about right where the measured ones are large, but 1 to 2 μB too high where those are about 2 μB or less. Plain r²SCAN also gives moments, small or large, to many metals that have no magnetic order."], "caution": "Some of these results are doubtful; see the notes after them.", "values": {"magnetic_order": "antiferromagnetic", "kind_of_order_is_decided_in_this_method": true, "net_moment_μB_per_formula_unit": 0.0, "site_moments_μB": {"V": [0.63, -0.63], "C": [0.09, -0.09]}, "list_of_orders": [{"order": "the ground state's order (spins opposed in all of the V–V pairs at 2.65 Å and all at 5.64 Å)", "energy_meV_per_magnetic_atom": -2.7}, {"order": "spins opposed in half of the V–V pairs at 2.65 Å and all at 5.64 Å (0.4 μB on V)", "energy_meV_per_magnetic_atom": -2.6}, {"order": "spins opposed in all of the V–V pairs at 2.65 Å and none at 5.64 Å (0.3 μB on V)", "energy_meV_per_magnetic_atom": -1.0}, {"order": "parallel spins (0.1 μB on V)", "energy_meV_per_magnetic_atom": -0.8}, {"order": "no moments", "energy_meV_per_magnetic_atom": 0}]}, "structure": {"cell": {"a": 10.838, "b": 3.812, "c": 7.069, "beta": 125.51}, "sites": [["Y", "4i", 0.4315, 0, 0.7096], ["V", "4i", 0.206, 0, 0.0803], ["Si", "4i", 0.1358, 0, 0.6694], ["C", "2a", 0, 0, 0]], "relaxed_in": "r²SCAN", "starting_structure": "a calculated one from the Alexandria database"}, "ground_state": {"method": "r²SCAN", "program": "dft", "energy_above_hull_meV_per_atom": 56}, "notes_on_the_results": {"notes": ["By their coarse meshes of k-points, the list's energies can be several meV off.", "Spins are opposed in all of the V–V pairs at 2.66 Å and in none at 3.81 Å. Only some starts reach its moments, and DFT often gives such a metal moments that the real one lacks, so this one's may not be real.", "This is the lowest state found from 15 collinear starts. The list's distances and energies, per V, are from rougher runs with fewer k-points, on the structure relaxed from parallel spins. With the two compared states relaxed and with the full k-points, this state lies 6.0 meV per V below the state without moments."]}}